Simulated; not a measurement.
{"formula": "AgMgGaTe3", "space_group": "Cm", "property": "second-order optical susceptibility", "method": {"name": "r²SCAN perturbation theory to third order, for the electrons at low frequency with the ions held, on the structure from r²SCAN+rVV10", "program": "The DFT code, with our own scripts for the figures over directions", "known_error": "The error of these figures isn't known, since our tests against measurement counted no such run."}, "notes": ["The response has local fields but no excitons, and keeps r²SCAN's own gap, which is about 0.6 eV on its k-mesh, though a mesh can miss the band edges.", "The values leave out spin–orbit coupling.", "The remaining notes are on the crystal's structure and ground state.", "r²SCAN+rVV10 puts Cu's and Ag's filled d levels too high, so such a compound's gap is typically 0.6 to 1.1 eV too narrow, and can close."], "caution": "Some of these results are doubtful; see the notes after them.", "values": {"powder_d_pm_per_V": null, "largest_d_with_pump_and_harmonic_polarised_alike_pm_per_V": null}, "structure": {"cell": {"a": 14.784, "b": 4.408, "c": 6.409, "beta": 115.9}, "sites": [["Ag", "2a", 0, 0, 0], ["Mg", "2a", 0.328, 0, 0.3292], ["Ga", "2a", 0.6594, 0, 0.6423], ["Te", "2a", 0.1619, 0, 0.8896], ["Te", "2a", 0.4988, 0, 0.2574], ["Te", "2a", 0.8239, 0, 0.5852]], "relaxed_in": "r²SCAN+rVV10", "starting_structure": "a calculated one, made by putting other elements into a structure from the Materials Project or the Crystallography Open Database and relaxing it with the learned potential PET-OMat"}, "ground_state": {"method": "r²SCAN+rVV10", "program": "dft", "energy_above_hull_meV_per_atom": 31, "magnetic_order": "none"}, "notes_on_the_results": {"notes": ["This run failed a check, so its figures are only in these notes, as calculated, and aren't given as values. In r²SCAN+rVV10 the least direct gap is only 0.63 eV, under our limit of 0.7 eV, below which a response of third order depends strongly on the gap, and may not be converged.", "d = χ⁽²⁾/2 in pm/V, with x along a, y along b and z normal to both: d₁₁ = +115, d₁₃ = −64.1, d₃₂ = +62.9, d₁₂ = −57.9, d₃₃ = −46.1, d₃₁ = −30.3, and symmetry gives the rest.", "Kurtz and Perry's root mean square over orientations, as for a powder, is 79.0 pm/V. With the pump and its harmonic polarised alike, d reaches 120 pm/V, at θ = 83° from z and φ = 180° from x.", "The electrons' refractive index at low frequency is 2.769 for light polarised at θ = 82° from z and φ = 0° from x; 2.805 at θ = 8° from z and φ = 180° from x; 2.874 along b (x lies along a, and z is normal to a and b). Miller's ratio, the powder's d over the cube of the mean susceptibility of 6.93, is 0.237 pm/V. The run bounds its own numerical error at 0.21 pm/V in an entry of d."]}, "run_times": {"this_property": ["r²SCAN DFPT Raman tensors and χ⁽²⁾ with their ground state (6 atoms, 100 k-points, 700-point k-mesh for the density and further k-points of its own for the field's response): 14 min on 16 vCPUs (AMD EPYC)."]}}